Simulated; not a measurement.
{"material": "amorphous Al₂Sr₂O₅ on monolayer WS₂", "family": "amorphous insulators on monolayer channels", "design": {"channel": "WS2", "host": "Sr", "guest": "Al", "share": 0.5, "nitrogen": 0}, "what": "one periodic stack of amorphous Al₂Sr₂O₅ and monolayer WS₂, with two interfaces", "formula": "Al28Sr28W12H8O74S24", "method": "A stack is periodic, with one perfect trigonal prismatic sheet of 12 formula units between the two faces of a film of the insulator. The film was melted and quenched alone by the learned potential PET-MAD, with every mass set to 25 u, and four hydrogens on each face, which extra anions balance (two H₂O in an oxide). Restraints kept it within 21 Å, the anions apart, and each hydrogen on an anion near its face. That potential, with D3's dispersion, laid the sheet on the film and set the stack's height. Then r²SCAN+rVV10 relaxed its atoms for up to about eight steps at Γ, and r²SCAN at one other k-point lined up the sheet and the film's middle by the potentials at their atoms. The insulator's edges are medians over 6 cells of the glass alone, which PET-MAD quenched and r²SCAN relaxed. They are from PBE0 with 1/ε∞ of exact exchange, in one snapshot of PET-MAD's zero-point and 300 K vibrations. The sheet is cut from the 2H crystal, as r²SCAN+rVV10 relaxes that. Its edges are the free sheet's in HSE06, each moved as spin–orbit coupling moves r²SCAN's. The code is our DFT code, but for the crystal, the spin–orbit shifts and the glass's ε∞, which are VASP's.", "check_against_measurements": {"summary": "This method failed its check, against 20 barriers for holes by photoemission on MoS₂ and WS₂ of one or more layers. A change of insulator was 1.31 eV off (root mean square), where 0.5 was allowed and predicting no change gives 1.28. The values were 1.0 eV off, and the worst, one each of TiO₂ and ZnO, 2.5 eV. Three changes of channel on silica were 0.95 eV off, against 0.57. Six conduction edges by internal photoemission were from 0.4 eV too low to 1.4 eV too high. These figures are from before hydrogen was tethered to the anions in the melt. The channel's gap, which the barrier for electrons subtracts, is unchecked, as are the density, the permittivity and the bonds.", "properties": {}}, "caveats": ["The barriers rest on the dipoles of the film's faces, which the potential and the assumed amount of hydrogen set, and the standard errors leave that out. The potential feels no long-range field, and nothing keeps a film unpolarised. So a stack's barriers are for the film's middle, between faces whose own can differ by 2 eV. An insulator that is grown on a sheet may meet it quite differently, and its screening of the sheet's gap isn't included.", "A stack has a gap if r²SCAN gives it over 0.3 eV at its one k-point. The others are averaged in, and the mean is unsound if they are the majority.", "By our own rule, a cell is partly crystallised if its cations' strongest Bragg peak is over half a perfect crystal's. Glassy ones have 0.15 to 0.4 of it, and some lie between.", "The hybrid's gaps of these glasses can miss those of real films by about 2 eV either way. Silica's is 9.9 eV against a measured 8.9 (Afanas'ev and Stesmans, 2000).", "The quick quench leaves defects in some films, such as molecules of water, or silicon with under four anions."], "against_photoemission": "This very pair wasn't compared. In the check's Al₂O₃ on monolayer WS₂, the barrier for holes is 0.32 eV above one group's measured value. This design may miss by another amount.", "this_stack": {"electron_barrier_ev": 3.273, "hole_barrier_ev": 0.778, "r2scan_gap_at_one_k_point_ev": 0.862}, "mean_of_all_stacks": {"electron_barrier_ev": 3.237, "hole_barrier_ev": 0.817, "percent_with_a_gap": 100.0}, "partly_crystallised": false, "strongest_bragg_peak_of_the_cations": 0.146, "closest_pair_across_without_hydrogen": {"atoms": "S–O", "angstrom": 2.84}, "hydrogens_on_no_anion": 0, "oxygens_with_two_or_more_hydrogens": 0, "quench_ps": 15.0, "structure_from_learned_potential": {"lattice_angstrom": [[10.97, 0.0, 0.0], [-5.485, 9.5, 0.0], [0.0, 0.0, 26.726]], "sites_fractional": [["W", 0.1675, 0.6615, 0.0517], ["S", 0.8337, 0.3274, 0.9934], ["S", 0.8344, 0.3265, 0.1106], ["W", 0.3336, 0.9933, 0.0524], ["S", 0.9997, 0.6616, 0.9945], ["S", 0.0012, 0.6602, 0.111], ["W", 0.1687, 0.1602, 0.0523], ["S", 0.8351, 0.8266, 0.9931], ["S", 0.8331, 0.8272, 0.1107], ["W", 0.3349, 0.4933, 0.0513], ["S", 0.0021, 0.1603, 0.9942], ["S", 0.9995, 0.1591, 0.1093], ["W", 0.5004, 0.8277, 0.0508], ["S", 0.1674, 0.4942, 0.993], ["S", 0.1675, 0.4935, 0.1087], ["W", 0.4993, 0.3259, 0.0531], ["S", 0.1671, 0.993, 0.9937], ["S", 0.1678, 0.994, 0.1112], ["W", 0.6686, 0.6618, 0.0515], ["S", 0.3347, 0.3265, 0.9936], ["S", 0.3335, 0.3278, 0.111], ["W", 0.8334, 0.9921, 0.0516], ["S", 0.5008, 0.6597, 0.9927], ["S", 0.5026, 0.6631, 0.1082], ["W", 0.6679, 0.1607, 0.052], ["S", 0.3329, 0.8276, 0.993], ["S", 0.3348, 0.8266, 0.1102], ["W", 0.8348, 0.4934, 0.0527], ["S", 0.5001, 0.1606, 0.9946], ["S", 0.5014, 0.1594, 0.1111], ["W", 0.0004, 0.8277, 0.0528], ["S", 0.6659, 0.4916, 0.9953], ["S", 0.6679, 0.4954, 0.1108], ["W", 0.9998, 0.3267, 0.0515], ["S", 0.6683, 0.9944, 0.9929], ["S", 0.6673, 0.9934, 0.1098], ["O", 0.5255, 0.5146, 0.6289], ["O", 0.7542, 0.0434, 0.5885], ["Sr", 0.9891, 0.7423, 0.6792], ["O", 0.587, 0.5123, 0.3904], ["Al", 0.8495, 0.7242, 0.537], ["O", 0.1302, 0.463, 0.3949], ["O", 0.6761, 0.5842, 0.5433], ["O", 0.5178, 0.0391, 0.8854], ["O", 0.4667, 0.3777, 0.7414], ["Sr", 0.2457, 0.0445, 0.3446], ["O", 0.4788, 0.2839, 0.5655], ["O", 0.819, 0.0135, 0.2789], ["O", 0.375, 0.8943, 0.615], ["Sr", 0.2789, 0.3283, 0.6437], ["Al", 0.3175, 0.2085, 0.5347], ["Al", 0.8591, 0.4928, 0.7744], ["O", 0.4207, 0.9677, 0.3416], ["Sr", 0.7853, 0.5921, 0.8917], ["O", 0.5206, 0.686, 0.7812], ["O", 0.8008, 0.5054, 0.7134], ["O", 0.9115, 0.1576, 0.4993], ["O", 0.5708, 0.2582, 0.3603], ["Sr", 0.3776, 0.1242, 0.7156], ["O", 0.9977, 0.6797, 0.7794], ["O", 0.217, 0.4291, 0.3009], ["O", 0.9821, 0.5473, 0.8912], ["O", 0.0369, 0.8228, 0.313], ["O", 0.1434, 0.4312, 0.5996], ["Sr", 0.3591, 0.488, 0.4129], ["O", 0.3289, 0.2987, 0.3457], ["Al", 0.4051, 0.801, 0.3487], ["Sr", 0.1433, 0.0566, 0.8555], ["O", 0.6157, 0.1928, 0.6839], ["Sr", 0.1749, 0.3934, 0.5149], ["Al", 0.9715, 0.3061, 0.7262], ["O", 0.8466, 0.8722, 0.6852], ["O", 0.8721, 0.8282, 0.2377], ["Sr", 0.9004, 0.257, 0.416], ["O", 0.3182, 0.828, 0.4884], ["Al", 0.7129, 0.9453, 0.3335], ["O", 0.7159, 0.4137, 0.8146], ["O", 0.4277, 0.7526, 0.4085], ["Al", 0.61, 0.4491, 0.5886], ["O", 0.4097, 0.5518, 0.2135], ["O", 0.1689, 0.9209, 0.4246], ["Sr", 0.9785, 0.0011, 0.6056], ["Sr", 0.1857, 0.5498, 0.2214], ["Al", 0.8828, 0.4979, 0.4791], ["Al", 0.7755, 0.002, 0.5249], ["Sr", 0.5649, 0.3456, 0.4576], ["O", 0.9665, 0.774, 0.5885], ["O", 0.4956, 0.4583, 0.8398], ["Al", 0.101, 0.4771, 0.655], ["Al", 0.4408, 0.7818, 0.764], ["O", 0.8078, 0.8548, 0.3451], ["Al", 0.88, 0.1913, 0.2656], ["O", 0.2503, 0.9027, 0.8258], ["Sr", 0.4865, 0.9947, 0.2465], ["O", 0.3215, 0.2931, 0.4782], ["O", 0.4811, 0.0886, 0.4413], ["O", 0.1487, 0.652, 0.6536], ["Sr", 0.0011, 0.356, 0.8635], ["O", 0.3942, 0.617, 0.4992], ["Al", 0.7498, 0.3623, 0.672], ["Al", 0.5499, 0.0956, 0.3808], ["O", 0.6428, 0.7264, 0.8849], ["Sr", 0.6815, 0.0144, 0.6794], ["Al", 0.1869, 0.774, 0.7795], ["Al", 0.3137, 0.8016, 0.6705], ["O", 0.342, 0.1015, 0.2479], ["Sr", 0.3151, 0.3071, 0.2467], ["Sr", 0.767, 0.3848, 0.2988], ["O", 0.1771, 0.1981, 0.5673], ["O", 0.2833, 0.0378, 0.5205], ["O", 0.2013, 0.3176, 0.8541], ["Sr", 0.6393, 0.6201, 0.7099], ["O", 0.9117, 0.6745, 0.485], ["O", 0.5996, 0.9093, 0.5048], ["Sr", 0.5472, 0.6995, 0.5696], ["O", 0.1504, 0.4039, 0.705], ["O", 0.8376, 0.8791, 0.5257], ["Al", 0.5137, 0.3805, 0.3443], ["Sr", 0.1402, 0.6706, 0.425], ["O", 0.4347, 0.1718, 0.8073], ["Sr", 0.3028, 0.4543, 0.7779], ["Al", 0.1326, 0.255, 0.3371], ["Al", 0.1036, 0.4802, 0.3305], ["O", 0.5201, 0.9488, 0.7919], ["Al", 0.9797, 0.0162, 0.7207], ["O", 0.4557, 0.7906, 0.6977], ["O", 0.9668, 0.8194, 0.8689], ["Al", 0.3116, 0.9741, 0.4642], ["O", 0.0179, 0.2773, 0.2189], ["O", 0.0372, 0.5153, 0.5061], ["Sr", 0.6721, 0.9422, 0.8655], ["O", 0.9124, 0.1078, 0.8792], ["O", 0.7461, 0.3407, 0.5029], ["O", 0.753, 0.6772, 0.7956], ["Al", 0.4318, 0.0188, 0.8272], ["Sr", 0.1585, 0.7369, 0.5603], ["O", 0.2352, 0.7887, 0.2397], ["Al", 0.9406, 0.9336, 0.2943], ["Al", 0.5988, 0.6401, 0.8291], ["O", 0.6904, 0.0613, 0.3734], ["O", 0.9434, 0.3893, 0.7763], ["O", 0.2427, 0.8613, 0.7191], ["Al", 0.1223, 0.7316, 0.2908], ["O", 0.2651, 0.6694, 0.7819], ["O", 0.5781, 0.4455, 0.2846], ["O", 0.0908, 0.1074, 0.2965], ["O", 0.7442, 0.4229, 0.6126], ["O", 0.7268, 0.1944, 0.2508], ["O", 0.8766, 0.4908, 0.4126], ["O", 0.0146, 0.5434, 0.2871], ["O", 0.9077, 0.1282, 0.7301], ["O", 0.0156, 0.9528, 0.7755], ["O", 0.9598, 0.2889, 0.3218], ["O", 0.1347, 0.0932, 0.6832], ["O", 0.0728, 0.1813, 0.3962], ["Sr", 0.6239, 0.6758, 0.2653], ["Al", 0.4482, 0.7839, 0.473], ["O", 0.9142, 0.3547, 0.669], ["O", 0.5417, 0.8184, 0.3095], ["Al", 0.9305, 0.7907, 0.8062], ["O", 0.2239, 0.6916, 0.3362], ["Sr", 0.8392, 0.6895, 0.3947], ["Sr", 0.0673, 0.0575, 0.4657], ["Sr", 0.8796, 0.3146, 0.5679], ["Al", 0.5372, 0.3558, 0.8], ["Sr", 0.5187, 0.0703, 0.5569], ["H", 0.4411, 0.5686, 0.1793], ["H", 0.2612, 0.0151, 0.2364], ["H", 0.9875, 0.233, 0.1867], ["H", 0.9304, 0.7936, 0.2244], ["H", 0.932, 0.0941, 0.9132], ["H", 0.5087, 0.0916, 0.9124], ["H", 0.0515, 0.6458, 0.8884], ["H", 0.2993, 0.368, 0.8649]]}, "structure_after_r2scan": {"lattice_angstrom": [[10.97, 0.0, 0.0], [-5.485, 9.5, 0.0], [0.0, 0.0, 26.726]], "sites_fractional": [["W", 0.1089, 0.7278, 0.0515], ["S", 0.7734, 0.3917, 0.9924], ["S", 0.7748, 0.3938, 0.1102], ["W", 0.2744, 0.0599, 0.051], ["S", 0.9431, 0.7276, 0.9927], ["S", 0.9414, 0.7277, 0.11], ["W", 0.1078, 0.2271, 0.0502], ["S", 0.774, 0.8932, 0.9915], ["S", 0.7739, 0.8934, 0.1097], ["W", 0.2758, 0.5608, 0.0514], ["S", 0.9402, 0.228, 0.9919], ["S", 0.9395, 0.2258, 0.1083], ["W", 0.4405, 0.8932, 0.0509], ["S", 0.1102, 0.5616, 0.993], ["S", 0.1077, 0.5603, 0.11], ["W", 0.4405, 0.3927, 0.0508], ["S", 0.1077, 0.0595, 0.9919], ["S", 0.1071, 0.0607, 0.1095], ["W", 0.6081, 0.7281, 0.0504], ["S", 0.275, 0.3947, 0.9919], ["S", 0.2731, 0.3914, 0.1095], ["W", 0.7732, 0.0589, 0.0506], ["S", 0.441, 0.7272, 0.9916], ["S", 0.4423, 0.7282, 0.1099], ["W", 0.6072, 0.2269, 0.0518], ["S", 0.2742, 0.8933, 0.9921], ["S", 0.2752, 0.8946, 0.1102], ["W", 0.7756, 0.5601, 0.0511], ["S", 0.4414, 0.2264, 0.9922], ["S", 0.4398, 0.2267, 0.1103], ["W", 0.9402, 0.8935, 0.0509], ["S", 0.6073, 0.5601, 0.9922], ["S", 0.6088, 0.5608, 0.1087], ["W", 0.9412, 0.3947, 0.0509], ["S", 0.607, 0.0605, 0.9928], ["S", 0.6072, 0.0593, 0.1102], ["O", 0.5354, 0.4913, 0.6294], ["O", 0.7642, 0.0266, 0.5889], ["Sr", 0.9863, 0.7091, 0.6774], ["O", 0.6108, 0.4989, 0.3921], ["Al", 0.8639, 0.7082, 0.5379], ["O", 0.1581, 0.4464, 0.3922], ["O", 0.6907, 0.5687, 0.5447], ["O", 0.5677, 0.0303, 0.8722], ["O", 0.47, 0.3635, 0.7458], ["Sr", 0.2663, 0.0284, 0.3448], ["O", 0.5033, 0.2659, 0.562], ["O", 0.8436, 0.0023, 0.2782], ["O", 0.3798, 0.8682, 0.6135], ["Sr", 0.2878, 0.3128, 0.6487], ["Al", 0.3345, 0.1903, 0.5362], ["Al", 0.8631, 0.4701, 0.7779], ["O", 0.444, 0.9537, 0.343], ["Sr", 0.7806, 0.5696, 0.8931], ["O", 0.5328, 0.6797, 0.7807], ["O", 0.8013, 0.4792, 0.7173], ["O", 0.932, 0.1427, 0.5011], ["O", 0.5965, 0.2446, 0.3619], ["Sr", 0.3779, 0.103, 0.7186], ["O", 0.0032, 0.6579, 0.7818], ["O", 0.2458, 0.4167, 0.2979], ["O", 0.9683, 0.5105, 0.8997], ["O", 0.0654, 0.8101, 0.3081], ["O", 0.1364, 0.3913, 0.6048], ["Sr", 0.3814, 0.471, 0.4159], ["O", 0.3533, 0.2848, 0.3467], ["Al", 0.4296, 0.7871, 0.3496], ["Sr", 0.1521, 0.039, 0.8575], ["O", 0.6114, 0.1724, 0.6838], ["Sr", 0.1921, 0.3763, 0.5202], ["Al", 0.9687, 0.2777, 0.7318], ["O", 0.8538, 0.8504, 0.6869], ["O", 0.893, 0.8131, 0.2363], ["Sr", 0.9281, 0.2458, 0.4162], ["O", 0.3372, 0.8141, 0.4888], ["Al", 0.741, 0.9352, 0.3339], ["O", 0.7206, 0.3984, 0.8188], ["O", 0.4475, 0.7358, 0.4095], ["Al", 0.6237, 0.4306, 0.5888], ["O", 0.4481, 0.541, 0.2105], ["O", 0.1832, 0.8997, 0.4236], ["Sr", 0.994, 0.9877, 0.6074], ["Sr", 0.2202, 0.5322, 0.2196], ["Al", 0.9056, 0.4844, 0.478], ["Al", 0.7926, 0.987, 0.5256], ["Sr", 0.5813, 0.329, 0.4601], ["O", 0.9797, 0.759, 0.5895], ["O", 0.5092, 0.4543, 0.8448], ["Al", 0.0972, 0.4461, 0.6588], ["Al", 0.4418, 0.7614, 0.7596], ["O", 0.8338, 0.841, 0.3435], ["Al", 0.9087, 0.181, 0.2643], ["O", 0.266, 0.8887, 0.8238], ["Sr", 0.5192, 0.9838, 0.2502], ["O", 0.3335, 0.2757, 0.4803], ["O", 0.4966, 0.0727, 0.442], ["O", 0.1482, 0.622, 0.6528], ["Sr", 0.0016, 0.3238, 0.8695], ["O", 0.409, 0.6018, 0.5018], ["Al", 0.7514, 0.3397, 0.6743], ["Al", 0.5727, 0.0815, 0.3824], ["O", 0.6614, 0.7486, 0.8806], ["Sr", 0.6775, 0.9947, 0.6777], ["Al", 0.1927, 0.7555, 0.7789], ["Al", 0.3126, 0.7738, 0.6682], ["O", 0.3712, 0.0867, 0.2456], ["Sr", 0.3505, 0.2949, 0.2492], ["Sr", 0.7972, 0.3744, 0.3015], ["O", 0.202, 0.1826, 0.5728], ["O", 0.2929, 0.0186, 0.5195], ["O", 0.2109, 0.3045, 0.8569], ["Sr", 0.6435, 0.6006, 0.7111], ["O", 0.9296, 0.658, 0.487], ["O", 0.6179, 0.8933, 0.5045], ["Sr", 0.5649, 0.6857, 0.5714], ["O", 0.147, 0.3772, 0.7105], ["O", 0.8536, 0.8637, 0.5272], ["Al", 0.5386, 0.3663, 0.3463], ["Sr", 0.1656, 0.6518, 0.424], ["O", 0.4418, 0.1599, 0.8117], ["Sr", 0.3074, 0.4412, 0.7809], ["Al", 0.155, 0.2409, 0.3365], ["Al", 0.1339, 0.4693, 0.3281], ["O", 0.5223, 0.9388, 0.7782], ["Al", 0.9808, 0.9931, 0.7237], ["O", 0.4526, 0.7559, 0.6938], ["O", 0.9772, 0.7935, 0.8717], ["Al", 0.3258, 0.9568, 0.4635], ["O", 0.0475, 0.2591, 0.2174], ["O", 0.0583, 0.4986, 0.5055], ["Sr", 0.7263, 0.9494, 0.8296], ["O", 0.932, 0.0794, 0.8818], ["O", 0.7682, 0.3275, 0.5009], ["O", 0.7588, 0.6621, 0.7986], ["Al", 0.4483, 0.0055, 0.8228], ["Sr", 0.1679, 0.7206, 0.5579], ["O", 0.2678, 0.7723, 0.2369], ["Al", 0.9664, 0.9218, 0.2924], ["Al", 0.6061, 0.6356, 0.8312], ["O", 0.7158, 0.0498, 0.3741], ["O", 0.9419, 0.3615, 0.7825], ["O", 0.2422, 0.8354, 0.7172], ["Al", 0.1516, 0.7177, 0.2876], ["O", 0.271, 0.6512, 0.7818], ["O", 0.6039, 0.4301, 0.2865], ["O", 0.1173, 0.0949, 0.2951], ["O", 0.7603, 0.4117, 0.6155], ["O", 0.758, 0.1886, 0.2496], ["O", 0.9068, 0.4824, 0.4114], ["O", 0.0445, 0.5292, 0.2834], ["O", 0.8982, 0.0969, 0.7385], ["O", 0.0142, 0.9339, 0.7804], ["O", 0.9896, 0.2762, 0.3207], ["O", 0.1379, 0.0796, 0.6884], ["O", 0.0898, 0.1585, 0.3945], ["Sr", 0.6499, 0.6616, 0.2698], ["Al", 0.4655, 0.7671, 0.4741], ["O", 0.9106, 0.3239, 0.6745], ["O", 0.5685, 0.8084, 0.3106], ["Al", 0.9377, 0.7687, 0.809], ["O", 0.2499, 0.6775, 0.3348], ["Sr", 0.8638, 0.6795, 0.3965], ["Sr", 0.085, 0.0405, 0.4656], ["Sr", 0.8884, 0.2963, 0.5683], ["Al", 0.5425, 0.3446, 0.8038], ["Sr", 0.5261, 0.0415, 0.5541], ["H", 0.4931, 0.5615, 0.1783], ["H", 0.2905, 1.0, 0.2343], ["H", 0.0148, 0.2064, 0.1867], ["H", 0.9495, 0.7712, 0.2284], ["H", 0.8883, 0.0003, 0.9046], ["H", 0.5832, 0.1017, 0.8966], ["H", 0.0406, 0.6073, 0.8942], ["H", 0.3094, 0.3542, 0.8673]]}, "definitions": "The barrier for holes is the channel's valence edge less the insulator's, and that for electrons is the insulator's conduction edge less the channel's. By our own rule, the glass's valence edge passes over one filled level for every 20 anions, which in oxides usually puts it 0.2 to 0.7 eV under the highest, and with nitrogen can put it further. Its conduction edge passes over up to as many empty levels that are spread over fewer than ten atoms.", "run_times": ["r²SCAN and HSE06 on the channel in our DFT code, 2 runs (3 to 12 atoms): 22 to 28 s each on 16 vCPUs (AMD EPYC, Intel Xeon).", "melt, quench and vibrations of the glass with PET-MAD, 6 runs (108 atoms): 1,453 to 2,055 s each on 4 vCPUs (AMD EPYC).", "r²SCAN relaxation of the glass in our DFT code, 6 runs (108 atoms): 130 to 742 s each on 16 vCPUs (AMD EPYC).", "levels of the glass in our DFT code, once with HSE06 and twice with dielectric-dependent PBE0, 6 runs (108 atoms): 203 to 327 s each on 16 vCPUs (AMD EPYC).", "melt and quench of the film with PET-MAD, 16 runs (138 atoms): 808 to 5,448 s each on 4 vCPUs (AMD EPYC, Intel Xeon).", "relaxation of the sheet on the film with PET-MAD and D3, 16 runs (174 atoms): 375 to 2,332 s each on 4 vCPUs (AMD EPYC).", "r²SCAN+rVV10 relaxation of the stack in our DFT code, 16 runs (174 atoms): 80 to 173 s each on 16 vCPUs (AMD EPYC)."]}